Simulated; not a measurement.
{"material": "amorphous Bi₁₆Nb₁₅Te₆₉ oxide", "family": "optical oxide films and glasses", "design": {"base": "Te", "second": "Bi", "second_percent": 16, "third": "Nb", "third_percent": 15, "fourth": null, "fourth_percent": 0}, "nominal_atomic_percent": {"Bi": 5.34, "Nb": 5.01, "O": 66.61, "Te": 23.04}, "method": "One cell of this glass, which learned potentials quenched from the melt and DFT then relaxed. One cell's values scatter about the glass's. Springs kept the hot anions from pairing. So fast a quench leaves more disorder than a real glass has, and the composition may really crystallise or unmix. VASP then calculated the cells in r²SCAN+rVV10 at one k-point, without spin. A cell counts as relaxed if no force is over 0.15 eV/Å. A learned potential proposes how the ions follow a strain or a field, and directions in which it slides are pinned. That can leave one cell's modulus a fifth too high. The moduli are Voigt's averages, an upper bound. Neighbours are counted within 1.32 times the cation's usual distance to its three nearest anions, and their means are over the cations. The mean bond length averages each kind of bond's median. The formation energy is from the elements' crystals and molecules, whose runs had their own cutoff and k-meshes, with no correction. The electrons' responses are plain r²SCAN's. ε∞ and the Born charges are from our DFT code, by perturbation theory on a 3×3×3 mesh, and the ions' part of κ from its r²SCAN+rVV10 forces at one k-point. For the charges and the ions' part, our DFT code first relaxed each cell's atoms and volume again, in r²SCAN+rVV10. ε∞, the other values and any relaxed structure shown are of the cells as VASP had relaxed them. The spectrum is VASP's, of independent electrons on a 2×2×2 mesh, with the empty bands raised by HSE06's shift. Tauc's line is fitted where α is 30,000 to 200,000 per cm, and no gap is given where it ends well below the cells' lowest transitions. The index is at 633 nm, from our DFT code's ε∞, with that spectrum's dispersion.", "check_against_measurements": {"summary": "Against measurements on dense films and bulk glasses of oxides and oxynitrides, this method's mean error, and its root-mean-square error in a change, were: density 1% low and 5% (45 cases); Young's modulus 18% low and 21% (29 cases); index 1% high and 3% (34 cases); dielectric constant κ 3% low and 37% (76 cases); Tauc gap 13% low and 23% (31 cases, and 1 with no value). Over amorphous materials of all sorts, they were 1% high and 2% for 50 bond lengths, and 1% high and 13% for 53 coordination numbers. No formation energy or thermal conductivity was compared. Those cases had ε∞, the Born charges and the forces from VASP, so the index and κ with our DFT code's haven't been compared with measurements.", "properties": {"density": {"bar": "met", "least_change_taken_as_resolved": "12%"}, "Young's modulus": {"bar": "missed, with an error in a change of 21% (23% among films), against a bar of 11% and 64% for predicting no change", "least_change_taken_as_resolved": "26%"}, "refractive index": {"bar": "missed, with an error in a change of 4.1% among films, against a bar of 3.5% and 19% for predicting no change", "least_change_taken_as_resolved": "7%"}, "dielectric constant κ": {"bar": "missed, with an error in a change of 37% (45% among films), against a bar of 15% and 90% for predicting no change", "least_change_taken_as_resolved": "57%"}, "Tauc gap": {"bar": "missed, with an error in a change of 23%, against a bar of 9% and 39% for predicting no change", "least_change_taken_as_resolved": "26%"}, "mean bond length": {"bar": "missed, with an error in a change of 2.7% among films, against a bar of 2% and 22% for predicting no change", "least_change_taken_as_resolved": "4%"}, "mean coordination number": {"bar": "missed, with an error in a change of 13% (15% among films), against a bar of 10% and 69% for predicting no change", "least_change_taken_as_resolved": "17%"}}}, "atoms_in_the_cell": {"Bi": 5, "Nb": 5, "O": 66, "Te": 23}, "density_g_per_cm3": 6.014, "youngs_modulus_gpa": 50.594, "mean_coordination": 4.697, "mean_bond_length_angstrom": 2.053, "formation_energy_ev_per_atom": -1.461, "static_dielectric_constant": 29.781, "refractive_index": 2.287, "tauc_gap_ev": 3.431, "bulk_modulus_gpa": 40.558, "shear_modulus_gpa": 19.578, "electronic_dielectric_constant": 4.912, "hse06_gap_between_levels_at_gamma_ev": 3.707, "failures": [], "structure_from_the_learned_potential": {"cubic_cell_side_angstrom": 11.442, "positions_angstrom": {"Bi": [[10.779, 10.267, 10.454], [0.84, 6.554, 10.51], [8.257, 7.295, 1.451], [8.749, 2.887, 6.604], [2.933, 3.258, 3.963]], "Nb": [[7.823, 7.641, 6.14], [5.278, 9.757, 6.986], [10.564, 7.49, 4.623], [6.148, 0.941, 8.926], [1.761, 8.225, 1.927]], "O": [[1.577, 4.168, 8.703], [7.092, 2.218, 1.365], [5.559, 0.2, 6.913], [9.287, 6.467, 5.863], [3.514, 8.388, 1.028], [10.946, 10.924, 1.602], [6.08, 8.065, 7.173], [10.502, 7.916, 9.866], [2.96, 1.182, 3.357], [9.874, 6.889, 3.07], [5.617, 2.474, 7.664], [4.748, 5.453, 3.333], [7.379, 9.001, 2.802], [2.712, 2.317, 6.544], [2.946, 7.673, 3.638], [1.758, 11.108, 6.616], [4.304, 0.685, 9.525], [6.917, 0.286, 10.666], [0.704, 8.459, 0.461], [10.232, 5.23, 10.655], [0.459, 3.014, 11.074], [11.268, 9.161, 5.758], [5.259, 2.706, 3.387], [10.26, 2.242, 2.083], [2.317, 7.829, 6.392], [5.614, 10.272, 0.868], [1.843, 10.287, 9.703], [7.293, 5.948, 7.762], [8.942, 8.69, 4.879], [6.692, 6.743, 4.799], [8.753, 10.021, 0.5], [0.482, 8.519, 3.439], [2.474, 7.581, 9.424], [2.641, 4.888, 10.876], [6.337, 0.105, 3.421], [6.923, 9.702, 5.58], [6.574, 2.568, 9.948], [4.531, 5.994, 7.728], [2.583, 3.773, 1.907], [1.808, 6.327, 1.535], [10.224, 3.187, 8.642], [5.634, 5.003, 10.017], [7.461, 5.454, 2.284], [8.705, 8.2, 7.777], [3.739, 9.502, 8.054], [0.356, 6.491, 7.969], [2.479, 5.08, 6.347], [4.876, 3.508, 0.637], [0.354, 6.094, 5.151], [1.523, 1.418, 8.93], [8.83, 10.233, 9.404], [9.417, 3.606, 4.579], [7.154, 2.074, 5.407], [4.835, 3.99, 5.847], [10.856, 11.287, 8.348], [6.103, 7.532, 1.042], [0.492, 0.006, 4.087], [8.0, 1.045, 8.112], [0.681, 2.989, 4.132], [2.177, 10.239, 2.31], [2.565, 0.647, 0.245], [9.883, 0.936, 11.061], [4.333, 9.221, 5.39], [6.275, 10.323, 8.719], [7.895, 6.925, 10.209], [9.761, 1.091, 6.217]], "Te": [[3.848, 4.198, 7.506], [6.478, 5.03, 3.876], [1.404, 0.531, 2.346], [9.302, 6.716, 8.921], [9.371, 0.491, 1.378], [1.911, 8.844, 8.167], [7.851, 10.343, 4.04], [10.667, 3.733, 3.212], [1.328, 9.919, 4.896], [5.535, 1.37, 2.094], [3.776, 7.344, 5.258], [0.582, 5.062, 6.817], [10.047, 3.33, 10.472], [2.105, 2.961, 10.084], [5.148, 8.855, 1.995], [9.21, 11.089, 7.457], [6.591, 3.797, 11.355], [5.97, 6.598, 8.991], [5.341, 1.914, 5.804], [7.293, 9.877, 10.566], [1.104, 1.404, 7.073], [3.431, 10.798, 10.658], [3.493, 5.219, 1.119]]}}, "structure_relaxed_by_dft": {"cubic_cell_side_angstrom": 11.494, "positions_angstrom": {"Bi": [[10.836, 10.332, 10.513], [0.869, 6.605, 10.566], [8.304, 7.376, 1.44], [8.741, 2.885, 6.651], [2.934, 3.283, 3.973]], "Nb": [[7.898, 7.739, 6.131], [5.34, 9.757, 7.032], [10.645, 7.562, 4.644], [6.125, 0.903, 8.934], [1.797, 8.288, 1.928]], "O": [[1.546, 4.17, 8.732], [7.061, 2.113, 1.401], [5.558, 0.172, 6.923], [9.349, 6.556, 5.898], [3.575, 8.435, 1.076], [10.992, 10.991, 1.574], [6.14, 8.052, 7.189], [10.575, 7.999, 9.904], [2.942, 1.196, 3.364], [9.983, 6.959, 3.088], [5.636, 2.451, 7.654], [4.834, 5.529, 3.342], [7.443, 9.106, 2.838], [2.678, 2.339, 6.479], [2.955, 7.721, 3.669], [1.747, 11.184, 6.597], [4.289, 0.609, 9.521], [6.933, 0.272, 10.657], [0.745, 8.528, 0.454], [10.345, 5.242, 10.716], [0.431, 2.94, 11.033], [11.369, 9.233, 5.764], [5.258, 2.693, 3.423], [10.237, 2.237, 2.139], [2.357, 7.879, 6.414], [5.628, 10.35, 0.913], [1.848, 10.321, 9.713], [7.358, 5.861, 7.993], [9.026, 8.781, 4.899], [6.781, 6.761, 4.838], [8.782, 10.052, 0.484], [0.52, 8.593, 3.444], [2.514, 7.613, 9.454], [2.637, 4.9, 10.91], [6.288, 0.065, 3.501], [6.971, 9.746, 5.614], [6.401, 2.559, 9.986], [4.614, 5.916, 7.816], [2.559, 3.843, 1.914], [1.85, 6.396, 1.475], [10.203, 3.243, 8.67], [5.672, 5.097, 10.256], [7.531, 5.515, 2.317], [8.692, 8.216, 7.836], [3.769, 9.501, 8.073], [0.405, 6.543, 8.023], [2.503, 5.126, 6.414], [4.873, 3.499, 0.678], [0.39, 6.173, 5.216], [1.612, 1.432, 8.878], [8.867, 10.278, 9.451], [9.496, 3.61, 4.655], [7.168, 2.041, 5.409], [4.817, 3.963, 5.855], [10.88, 11.398, 8.419], [6.167, 7.632, 1.037], [0.501, 11.492, 4.064], [8.009, 1.04, 8.146], [0.669, 3.0, 4.103], [2.196, 10.32, 2.281], [2.542, 0.638, 0.194], [9.863, 0.946, 11.145], [4.399, 9.211, 5.411], [6.314, 10.342, 8.729], [8.001, 7.028, 10.351], [9.775, 1.086, 6.261]], "Te": [[3.856, 4.17, 7.506], [6.541, 5.08, 3.889], [1.411, 0.541, 2.343], [9.34, 6.798, 9.011], [9.401, 0.478, 1.401], [1.95, 8.854, 8.187], [7.867, 10.448, 4.075], [10.681, 3.731, 3.236], [1.357, 9.992, 4.89], [5.503, 1.326, 2.152], [3.797, 7.383, 5.27], [0.599, 5.13, 6.864], [10.085, 3.37, 10.504], [2.087, 2.962, 10.082], [5.201, 8.914, 2.024], [9.253, 11.163, 7.514], [6.577, 3.727, 11.425], [5.998, 6.571, 9.076], [5.362, 1.876, 5.806], [7.344, 9.925, 10.603], [1.101, 1.419, 7.052], [3.409, 10.827, 10.694], [3.496, 5.23, 1.081]]}}, "run_times": ["r²SCAN response to a field in our DFT code, 8 runs (96 to 99 atoms): 32 to 36 s each on one H100.", "r²SCAN+rVV10 relaxation in our DFT code, 4 runs (96 to 99 atoms): 103 to 310 s each on 8 vCPUs (AMD EPYC, Intel Xeon).", "r²SCAN+rVV10 force constants in our DFT code, along moves proposed by the learned potential PET-MAD-S 1.6, 4 runs (96 to 99 atoms): 215 to 488 s each on 8 vCPUs (AMD EPYC, Intel Xeon)."]}